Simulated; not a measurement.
{"formula": "CsPbCl3", "space_group": "Pnma", "property": "effective masses", "method": {"name": "r²SCAN+rVV10 without spin–orbit coupling or phonons, as the bare bands' conductivity masses, averaged over each edge's carriers at 300 K", "program": "The DFT code and BoltzTraP2 26.3.1", "known_error": "Without spin–orbit coupling, masses in compounds of Tl, Pb, Bi, Po or At can be far off, and in our tests on two lead chalcogenides were about four times the measured ones or more."}, "notes": ["A carrier's mass is the harmonic mean over directions.", "The distance to the next band is the least at one k-point, among the states within 0.1 eV of the edge.", "Spin–orbit coupling on its heavy atoms can change the masses markedly.", "The remaining notes are on the crystal's structure and ground state.", "Without spin–orbit coupling, the gap in r²SCAN+rVV10 of a halide of Tl or Pb is typically about 10% too narrow.", "With spin–orbit coupling a gap in r²SCAN+rVV10 is usually too narrow, so it needn't be nearer the real one than the gap without."], "structure": {"cell": {"a": 8.013, "b": 11.23, "c": 7.682}, "sites": [["Cs", "4c", 0.0592, 0.25, 0.4824], ["Pb", "4a", 0, 0, 0], ["Cl", "4c", 0.4925, 0.25, 0.5655], ["Cl", "8d", 0.2011, 0.5343, 0.6971]], "relaxed_in": "r²SCAN+rVV10", "starting_structure": "a calculated one from the Open Quantum Materials Database"}, "values": {"electron_mass_mₑ": 0.46, "electron_masses_by_direction_mₑ": {"along c": 0.38, "along a": 0.42, "along b": 0.67}, "electron_density_of_states_mass_mₑ": 0.54, "effective_density_of_conduction_states_at_300_K_per_cm3": 1e+19, "conduction_bottom_at": "Γ", "distance_to_the_next_conduction_band_eV": 0.0, "hole_mass_mₑ": 0.31, "hole_masses_by_direction_mₑ": {"along b": 0.29, "along a": 0.33, "along c": 0.33}, "hole_density_of_states_mass_mₑ": 0.3, "effective_density_of_valence_states_at_300_K_per_cm3": 4.2e+18, "valence_top_at": "Γ", "distance_to_the_next_valence_band_eV": 0.61}, "ground_state": {"method": "r²SCAN+rVV10", "program": "dft", "energy_above_hull_meV_per_atom": 10, "magnetic_order": "none"}, "run_times": {"this_property": ["r²SCAN+rVV10 single point with band energies, 6 runs (20 atoms, 18 k-points): from 10 s (bands at 24 k-points) to 42 s (bands at 320 k-points) on 16 vCPUs (AMD EPYC), summing to 3.0 min.", "BoltzTraP2, band interpolation and Boltzmann transport (20 atoms, 5 bands, 629 irreducible k-points): 10 s on 4 vCPUs (AMD EPYC).", "Together these used 49 vCPU-minutes."]}}